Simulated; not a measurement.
{"formula": "CaMgGe2O6", "space_group": "C2/c", "property": "point defect", "of": {"defect": "Al on Mg's site"}, "method": {"name": "HSE06 supercell at one k-point, with the atoms held where r²SCAN left them after a search in PBEsol, and corrected for its size", "program": "VASP 6.6.1, with our DFT code for the band gap and the permittivities, and pydefect 0.10.1 for the correction", "known_error": "Twenty donors' levels were 0.13 eV from measured ones on average, but the eight deeper than 0.1 eV were 0.3 off and the worst 1.2."}, "notes": ["Charges from +1 to −1 were calculated, in a supercell of 80 atoms whose images lie 10.1 Å apart. There, at one mean-value k-point, away from Γ, VASP relaxed nine defect structures with PBEsol, and then, with r²SCAN, the best at each charge that the defect held. A relaxation stops, often at its first step in the second functional, once it is predicted to gain under 4 meV more in the first or 8 meV in the second, and that gain is counted. One that runs out of steps may have up to 50 meV left. The size correction (after Kumagai and Oba) uses a static permittivity of 8.4 to 9.5 by axis.", "Only the nearest neighbours are listed, so longer bonds may be left out.", "The remaining notes are on the crystal's structure and ground state.", "The gap in r²SCAN is typically 20 to 30% too narrow, by our tests."], "caution": "Some of these results are doubtful; see the notes after them.", "values": {"host_band_gap_eV": 5.17, "stable_charges": null, "transition_levels": [{"charges": "+1/-1", "above_valence_band_eV": null, "below_conduction_band_eV": null}]}, "structure": {"cell": {"a": 10.124, "b": 8.95, "c": 5.432, "beta": 105.28}, "sites": [["Ca", "4e", 0, 0.1949, 0.25], ["Mg", "4e", 0, 0.5886, 0.25], ["Ge", "8f", 0.2156, 0.0991, 0.7727], ["O", "8f", 0.1081, 0.4089, 0.1333], ["O", "8f", 0.1355, 0.2633, 0.6591], ["O", "8f", 0.1411, 0.0286, 0.0144]], "relaxed_in": "r²SCAN", "starting_structure": "a calculated one from the Materials Cloud three-dimensional crystals database, as copied in the data set Massive Atomic Diversity"}, "ground_state": {"method": "r²SCAN", "program": "our DFT code", "energy_above_hull_meV_per_atom": 0, "magnetic_order": "none"}, "notes_on_the_results": {"notes": ["VASP then ran HSE06 on two of the defect's structures and on the perfect cell, with the atoms held. Those are the states that were stable in r²SCAN or might become so, and the hybrid hasn't tested any other charge. The valence-band top is the perfect cell's highest level, moved by r²SCAN's step from its k-point to the true top, and the gap of 5.2 eV is HSE06's by our DFT code.", "As the Fermi level rises through the gap, the defect's charge seems to go from +1 to −1. (+1/−1) isn't settled: at a charge of 0, the search for a trapped electron found only one that has at most a quarter of its orbital on any one atom, and whose depth this method can't give. Such a carrier can still be a small polaron that one atom shares with its neighbours. By r²SCAN or r²SCAN+rVV10, with the self-interaction taken out, most that we examined had over two thirds of their orbital on seven atoms. Whatever that state's energy, the charges +1 and −1 cross 4.68 eV above the valence-band top and 0.50 eV below the conduction-band bottom, so the donor level is at least that deep. The charge of −1 may not be stable at all, since the state at a charge of 0 may lie lower.", "Counting from the valence-band top, the study from r²SCAN's energies, in the same gap, has (+1/−1) unsettled at 4.61 eV. Not all of that study's levels are settled.", "At a charge of +1, it has 6 O at 1.90 to 1.99 Å, where Mg had 6 O at 2.06 to 2.13 Å. At a charge of −1, it has 6 O at 1.83 to 2.03 Å, where Mg had 6 O at 2.06 to 2.13 Å.", "At a charge of −1 the extra electrons spread widely from each of the search's usual starting structures that settled in PBEsol, whose conduction band lies too low. So four distorted starting structures were relaxed again at a k-point where that band lies 0.70 eV higher. The lowest structure that kept those electrons localised was relaxed in r²SCAN at the usual k-point, and kept them there too.", "HSE06 often makes so wide a gap too narrow, by a few tenths of an eV or, in the widest, by over 2 eV, so levels may lie further from one edge or both than is given, and one just inside the true gap may be missed."]}, "run_times": {"this_property": ["Our DFT code, r²SCAN single point (20 atoms, 48 k-points): 13 s on 4 vCPUs (AMD EPYC).", "Our DFT code, HSE06 single point with band energies (20 atoms, 30 k-points, bands at 1 k-point): 58 s on 16 vCPUs (AMD EPYC).", "Our DFT code, r²SCAN single point with band energies (20 atoms, 90 k-points, bands at 4 k-points): 18 s on 4 vCPUs (AMD EPYC).", "Our DFT code, r²SCAN DFPT Γ-point phonons, permittivity and Born charges with their ground state (20 atoms, 48 k-points, further k-points of its own for the field's response): 53 s on 16 vCPUs (Intel Xeon).", "pydefect, finite-size charge corrections, 18 runs: 2 to 3 s each on 4 vCPUs, summing to 42 s.", "Its runs, timed or not, include those on the perfect crystal, and the semilocal search for the defect's structures."]}}